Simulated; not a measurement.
{"formula": "Ba2HoUO6", "space_group": "I4/m", "property": "relaxed structure and formation energy", "method": {"name": "r²SCAN+U (U = 1 eV on uranium)", "program": "our DFT code", "known_error": "On oxides and halides of Ce and uranium in our tests, it missed measured formation enthalpies by 0.04 eV per atom on average."}, "notes": ["A learned potential took the relaxation's first steps, and DFT finished it. No distortion of lower symmetry was looked for, except any that an order of spins or orbitals brings, so the crystal may be unstable against one.", "The values with spin–orbit coupling rest on a further run, with no atom moved and the spins started along c. All the others leave it out.", "The hull is built from a list of measured and predicted phases of these elements, in the same method. Most of those were relaxed by a learned potential and then loosely by DFT, which in a few left the potential's cell as it was.", "The energies of the metals with a U, and of O₂, F₂ and Cl₂, each have a shift that is fitted to measured formation enthalpies.", "A label such as O1 counts that element's sites, in the structure's order.", "Ho is calculated as trivalent, with its 4f electrons held in the core, so their moment and levels are left out. Its PAW file is pslibrary's, regenerated with an added f projector that was set by agreement with VASP.", "Holding 4f in the core leaves false steps in formation energy from one lanthanide to the next. In our tests against measurement, and relative to La₂O₃, the sesquioxides in plain r²SCAN are bound too weakly by 0.4 eV for each Pr, 0.25 for Nd and 0.1 for Sm, and too strongly by up to 0.1 for Tb to Er and 0.2 for Tm. Gd's and Lu's, with 4f in the valence, are 0.15 and 0.2 too weak on that scale. The steps are smaller in alloys. The energy above the hull mostly cancels these steps. A frozen 4f shell overstates the lanthanides' contraction. In our r²SCAN tests against measured cells, insulators' volumes were typically 2% too large with Pr or Nd and 1 to 2% too small with Dy to Tm, against 0.5% too large with Y, La or Lu.", "The moments on uranium are the spins alone, without the orbital moment, which opposes the spin and is usually as large or larger. The real moments on uranium, and their order, may be quite different, or they may vanish.", "Uranium has no stable isotope, so this crystal is radioactive.", "Its gap is called direct or indirect in the zone of the magnetic cell, which is twice as large as the crystal's primitive cell and folds its bands.", "The formation energy isn't corrected for spin–orbit coupling.", "In our tests on UO₂, CeO₂ and CeF₃, the gap in r²SCAN+U was about 1 to 3 eV too narrow (against the measured gaps in Chen and Kaltsoyannis, J. Phys. Chem. C 126, 11426, 2022; Lukens et al., Chemical Science, 2023; and Itoh et al., Journal of Luminescence, 2009).", "With spin–orbit coupling a gap in r²SCAN+U is usually too narrow, so it needn't be nearer the real one than the gap without.", "Its values with spin–orbit coupling are our DFT code's without it, plus the changes that VASP finds in r²SCAN+U, since our DFT code can't add it with our PAW files that hold 4f electrons in the core.", "r²SCAN+U can choose the wrong magnetic order, or give one to a crystal that really has none."], "caution": "Some of these results are doubtful; see the notes after them.", "values": {"formation_energy_eV_per_atom": -3.624, "energy_above_hull_meV_per_atom": 0, "band_gap_eV": 2.82, "gap_is_direct": true, "least_direct_gap_eV": 2.82, "density_g_per_cm3": 7.84, "volume_Å3_per_atom": 16.38, "magnetic_order_without_4f_moments": "antiferromagnetic", "kind_of_order_is_decided_in_this_method": false, "net_moment_without_4f_moments_μB_per_formula_unit": 0.0, "band_gap_with_spin_orbit_eV": 2.56, "dimensions_of_bonding": 3, "is_polar": false, "nearest_neighbours_Å": {"U–O": 2.16, "Ho–O": 2.24, "Ba–O": 2.79}, "neighbours": {"Ba": "12 O (4 at 2.79, 4 at 3.05 and 4 at 3.40 Å) [distorted BaO₁₂ cuboctahedron]", "Ho": "6 O at 2.24 Å [HoO₆ octahedron]", "U": "6 O at 2.16 Å [UO₆ octahedron]", "O1": "1 U at 2.16 Å, 1 Ho at 2.24 Å and 4 Ba at 3.05 Å", "O2": "1 U at 2.16 Å, 1 Ho at 2.24 Å and 4 Ba (2 at 2.79 and 2 at 3.40 Å)"}, "shortest_distances_of_other_pairs_Å": {"Ba–Ho": 3.76, "Ba–U": 3.76}, "lowest_mixture_of_other_formulas": [{"formula": "Ba2U2O7", "space_group": "Imma", "share_of_atoms": 0.412, "formation_energy_eV_per_atom": -3.538, "structure_is_from": "the Materials Project"}, {"formula": "Ba3Ho4O9", "space_group": "R-3c", "share_of_atoms": 0.4, "formation_energy_eV_per_atom": -3.619, "structure_is_from": "our own calculations"}, {"formula": "Ba17U11O42", "space_group": "P-1", "share_of_atoms": 0.109, "formation_energy_eV_per_atom": -3.412, "structure_is_from": "the Materials Project"}, {"formula": "Ba3UO6", "space_group": "P2_1/c", "share_of_atoms": 0.078, "formation_energy_eV_per_atom": -3.296, "structure_is_by_analogy": true}], "energy_above_that_mixture_meV_per_atom": -87}, "structure": {"cell": {"a": 6.105, "c": 8.788}, "sites": [["Ba", "4d", 0, 0.5, 0.25], ["Ho", "2a", 0, 0, 0], ["U", "2b", 0, 0, 0.5], ["O", "4e", 0, 0, 0.2547], ["O", "8h", 0.2051, 0.3052, 0]], "relaxed_in": "r²SCAN+U (U = 1 eV on uranium)", "before_relaxation": {"source": "a calculated one from the Alexandria database", "space_group": "I4/m", "cell": {"a": 6.156, "c": 8.848}, "sites": [["Ba", "4d", 0, 0.5, 0.25], ["Ho", "2a", 0, 0, 0], ["U", "2b", 0, 0, 0.5], ["O", "4e", 0, 0, 0.2552], ["O", "8h", 0.2077, 0.304, 0]]}}, "notes_on_the_results": {"notes": ["Through its 12 O, Ba shares faces with 6 Ba, 4 Ho and 4 U, and corners with 12 Ba. Through its 6 O, Ho shares faces with 8 Ba, and corners with 6 U. Through its 6 O, U shares faces with 8 Ba, and corners with 6 Ho.", "The formation energy is relative to bcc Ba, hcp Ho (taken without spin, though weak 5d moments would lower that metal by about 20 meV per atom in r²SCAN with 4f frozen), uranium's fitted energy and O₂'s fitted energy.", "Another structure of this formula, one from OQMD in space group C2/m, lies 1 meV per atom below the crystal, which counts as a tie, and has nearly the same volume.", "The magnetic order is undecided, since the lowest states are too close to rank with confidence.", "The gap depends on the order: in r²SCAN+U and on the same k-points, another state, with a net moment of 1.0 μB per formula unit, has a gap that is 0.07 eV narrower.", "Occupations of the f shells' natural orbitals, out of 1 for each spin, with U = 1 eV on uranium: U, majority 1.00, 0.23 × 3, 0.08 × 3 and minority 0.18 × 3, 0.08 × 3, 0.00. These 5f orbitals are found without spin–orbit coupling, which would mix them, so the real states are combinations of them.", "The electrons with a U may settle in several states, and this is the lowest that a search found in this cell.", "In VASP's r²SCAN+U, the gap with spin–orbit coupling is 2.54 eV, against 2.80 eV without it. Its band edges weren't searched for again with spin–orbit coupling, so its gap with that may be too wide. VASP's runs for spin–orbit coupling didn't start from its filling of the orbitals, and with a U they may have ended in others."]}, "run_times": {"relaxation_and_ground_state": ["The learned potential PET-OMat, first guess at the structure, which DFT may not use (10 atoms): 6 s on 4 vCPUs (Intel Xeon).", "Our DFT code, r²SCAN+U single point, 9 runs: from 13 s (10 atoms, 4×4×4 k-mesh, light settings) to 75 s (10 atoms, 6×6×6 k-mesh, spin-polarised) on 4 vCPUs (Intel Xeon), summing to 7.1 min.", "Our DFT code, r²SCAN+U single point, 2 runs (20 atoms, spin-polarised): 27 s (32 k-points, light settings) and 91 s (108 k-points) on 16 vCPUs (Intel Xeon).", "Our DFT code, r²SCAN+U search for the lowest filling of the orbitals, 2 runs (spin-polarised, light settings): 52 s (20 atoms, 12 k-points) and 2.5 min (10 atoms, 16 k-points) on 4 vCPUs (Intel Xeon).", "Our DFT code, r²SCAN+U relaxation (10 atoms, 4×4×4 k-mesh, spin-polarised, 5 steps): 1.9 min on 4 vCPUs (Intel Xeon).", "Our DFT code, r²SCAN+U single point with band energies, 2 runs (20 atoms, 108 k-points, spin-polarised): 2.0 min (bands at 58 k-points) and 2.1 min (bands at 134 k-points) on 16 vCPUs (Intel Xeon)."]}}